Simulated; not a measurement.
{"fragment": "Cl", "formula": "Cl", "covered_by": "Nb*, 26 in the cell, or 16.9 a nm²", "face": "NbSi₂(10-12)", "about": "Part of a network of reactions for the thermal atomic layer deposition of NbSi2 on itself. The slab was cut from the crystal at rev-vdW-DF2's lattice (a = 4.810, c = 6.607 Å), and is 7.6 Å thick, with its lowest 52% of atoms held and Si outermost. In rev-vdW-DF2 it had the lowest surface energy, by only 1 to 3%, of 24 endings of 6 low-index faces that aren't polar, each in its smallest cell, at chemical potentials midway between those of the film's equilibria with its two neighbouring solids. In rev-vdW-DF2's tests of this slab with Cl, CO and an adatom, a finer k-mesh than the energies' moved an energy of adsorption by up to 0.006 eV (0.5%), a wider cell (where the site was the same) by 0.01 eV (1.0%), and more held layers by 0.03 eV (2.5%), where the percentages are of those energies' mean size.", "method": "Plane-wave PAW DFT in our DFT code. rev-vdW-DF2 made the structures and vibrations, from starts that learned potentials proposed, and r²SCAN+rVV10, optB88-vdW and RPBE are single points on those structures. optB88-vdW is close kin to rev-vdW-DF2, so their agreement shows little. RPBE has no dispersion, so it binds large fragments too weakly, to the slab and to each other. A star marks what is adsorbed. Energies are electronic, with no zero-point energy unless they say so. PET-MAD ran with D3 dispersion. The slab is Nb27Si60, with its lowest 45 atoms held, in a cell of 1.53 nm² by 25 Å, with a dipole correction. Its k-mesh is 2×2 shifted for structures and 3×3 shifted for energies, which are extrapolated from a Gaussian smearing of 0.2 eV. Each energy had a search for lower electronic states. rev-vdW-DF2's also tested for a magnet, and the other methods have spin only where it found one. In a bond or a structure the slab's atoms are marked (s) and the layer's (l), and z is from the slab's highest atom under the layer alone. Atoms count as bonded within 1.22 times the sum of their covalent radii plus 0.1 Å, and hollows of different stacking aren't told apart. Wavenumbers are with the slab held still, so by the reduced mass the stretch of a bond to one of its atoms is too low, by up to about half where that atom is much the lighter. The layer is held still too, so the stretch of a heavy atom's bond to one of its light atoms can be several times too low. The layer serves as the surface. Its atoms stay near their places in the lowest arrangement found in which all touch the slab, and none of the slab's moves by over about 1.8 Å. Each energy is taken against that layer alone. Whatever the equation names is added to the whole layer. Whether such a layer would form, or last at a process's temperature, isn't tested here.", "the_layer_alone_in_rev-vdW-DF2": {"copies_by_their_bonds": {"Nb to 1 Si": 9, "Nb to 1 Nb and 2 Si": 4, "Nb to 2 Nb and 5 Si": 3, "Nb to 1 Nb and 3 Si": 3, "Nb to 3 Nb and 4 Si": 3, "Nb to 2 Nb and 3 Si": 2, "Nb to 1 Nb and 1 Si": 1, "Nb to 2 Nb and 4 Si": 1}, "contacts_of_bonding_length_between_copies": {"Nb–Nb": 82}, "it_rebuilds_the_face": "It moves atoms of the slab by up to about 1.8 Å."}, "known_errors": ["Against 9 binding energies of H, O and small molecules on Ru, Rh and Ir, derived from measurements, the mean absolute error was 0.33 eV (29% of the mean size) in rev-vdW-DF2, 0.49 (43%) in r²SCAN+rVV10, 0.33 (29%) in optB88-vdW and 0.29 (25%) in RPBE. In rev-vdW-DF2, all of them were too strong. RPBE's error is mostly that of NH₃ and two alkanes, which it binds too weakly or not at all. In rev-vdW-DF2, 7 differences between them of over 0.2 eV (0.61 on average) were 25% off, and 100% had the right sign. So rev-vdW-DF2 missed our pass mark (0.2 eV and 25%, with differences under 50% off and 85% right in sign). Trends between faces are barely tested. No measured case had a halogen, a precursor or a large ligand, or was on Mo or a compound.", "That check is of clean faces. Among spectators only two values were checked, water's binding among O on Ru and CO's barrier to burning among O on Rh (with 0.44 of a layer, against the measured 0.5), and the mean absolute error was 0.18 eV (20% of the mean size) in rev-vdW-DF2, 0.33 (37%) in r²SCAN+rVV10, 0.18 (21%) in optB88-vdW and 0.27 (30%) in RPBE. These are too few for a pass.", "A lower arrangement may exist. A fragment that is no step's reactant has seldom had such a start.", "Of 161 random states and tops on covered faces, a search twice as long from another seed found one lower by over 0.1 eV for 29 (18%), by 1.12 eV at most, and only a higher one for 25. It found one for 1 of the 2 that had none.", "In 14 random cases with no spin in the narrower cells, VASP's r²SCAN+rVV10 gave the saddles' heights over their two ends within 0.008 eV of this program's on average (1.0% of their mean size), and 0.04 eV at worst."], "search": "The learned potential PET-MAD relaxed 32 starts. Another learned potential relaxed the lowest again, with more starts. DFT relaxed 5 of the proposed structures.", "reaction": "Cl(g) → Cl*", "its_energy_eV": {"covered": {"rev-vdW-DF2": -4.99, "r²SCAN+rVV10": -5.25, "optB88-vdW": -4.97, "RPBE": -4.59, "range": "0.66 eV, 13% of their mean size (0.28 eV without RPBE)", "signs": "agree"}, "clean": {"rev-vdW-DF2": -3.73, "r²SCAN+rVV10": -3.81, "optB88-vdW": -3.67, "RPBE": -3.22}}, "rise_from_the_clean_face_eV": {"rev-vdW-DF2": -1.26, "r²SCAN+rVV10": -1.44, "optB88-vdW": -1.3, "RPBE": -1.36, "range": "0.18 eV, 13% of their mean size (0.18 eV without RPBE)", "signs": "agree"}, "in_rev-vdW-DF2": {"bonded": "Cl to 2 Nb", "bonded_on_the_clean_face": "Cl to 1 Nb and 1 Si", "bonds_to_the_slab_Å": {"Cl1–Nb(l)": [2.52, 2.55]}, "bader_charge_e": -0.69, "work_function_eV": {"the_layer_alone": 4.13, "with_it": 4.29}, "wavenumbers_cm-1": "55 136 243", "structure_Å": "Cl1 0.00 0.00 3.97; Nb(l) 1.21 1.28 2.17; Nb(l) 0.75 -1.54 2.08"}, "doubts": ["Some of these results are doubtful; see the notes after them."], "notes_on_the_results": {"doubts": ["Cl* moves distant atoms of the slab or the layer by up to 1.36 Å, so its energy may include a change of the face itself.", "In rev-vdW-DF2 3 of 5 starts of Cl* didn't stay as they were. The lowest of those moved an atom of the surface by 1.6 Å, 0.02 eV below the given state, which may be short-lived.", "The layer itself may not last. In rev-vdW-DF2 a structure of it in which one of the slab's atoms left its site lay 1.15 eV lower, and was set aside."]}, "run_times": ["a search for a fragment's layers with the learned potential PET-MAD (117 atoms): 2,998 s on 16 vCPUs (AMD EPYC).", "anneals by molecular dynamics, and relaxations with a learned potential, and not DFT (113 atoms): 100 s on one shared H100.", "relaxations with a learned potential, and not DFT, 2 runs (113 to 114 atoms): 2 to 6 s each on one shared H100.", "rev-vdW-DF2 relaxation of a slab in our DFT code, 10 runs (113 to 114 atoms): 90 to 442 s each on 16 vCPUs (AMD EPYC, Intel Xeon).", "rev-vdW-DF2 single point on a slab in our DFT code, with a search for lower electronic states, 6 runs (113 to 114 atoms): 28 to 369 s each on 16 vCPUs (AMD EPYC, Intel Xeon).", "a search for a fragment's poses with the learned potential PET-MAD (114 atoms): 162 s on 16 vCPUs (AMD EPYC).", "r²SCAN+rVV10 single point on a slab in our DFT code, with a search for lower electronic states, 3 runs (113 to 114 atoms): 186 to 355 s each on 16 vCPUs (AMD EPYC, Intel Xeon).", "optB88-vdW single point on a slab in our DFT code, with a search for lower electronic states, 3 runs (113 to 114 atoms): 61 to 85 s each on 16 vCPUs (AMD EPYC, Intel Xeon).", "RPBE single point on a slab in our DFT code, with a search for lower electronic states, 3 runs (113 to 114 atoms): 51 to 80 s each on 16 vCPUs (AMD EPYC, Intel Xeon).", "rev-vdW-DF2 force constants of an adsorbate by finite differences in our DFT code (114 atoms): 241 s on 16 vCPUs (Intel Xeon)."]}